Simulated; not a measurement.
{"formula": "Ag3SF", "space_group": "R3", "property": "phonon spectrum", "method": {"name": "harmonic phonons by finite displacements in r²SCAN", "program": "Our DFT code for the forces and phonopy 4.13 for the interpolation, with our own scripts for the force constants and sums", "known_error": "In our tests of r²SCAN, 11 of 136 crystals with a measured structure had an imaginary mode, and in 7 crystals whose lowest mode was at 20i to 73i cm⁻¹, VASP's lay within 9 cm⁻¹ of it."}, "notes": ["The LO–TO splitting is from Born charges and ε∞ found by perturbation theory in our DFT code with r²SCAN.", "The optical frequencies at Γ are without the shift of the longitudinal modes.", "The zone's boundary is listed only where a wave doubles the cell.", "A negative frequency is an imaginary one.", "Wavevectors q are in the reciprocal axes of the conventional cell.", "The remaining notes are on the crystal's structure and ground state.", "r²SCAN puts Cu's and Ag's filled d levels too high, so such a compound's gap is typically 0.6 to 1.1 eV too narrow, and can close."], "caution": "Some of these results are doubtful; see the notes after them.", "structure": {"cell": {"a": 6.124, "c": 8.911}, "sites": [["Ag", "9b", 0.0073, 0.2827, 0], ["S", "3a", 0, 0, 0.2002], ["F", "3a", 0, 0, 0.6123]], "relaxed_in": "r²SCAN", "starting_structure": "a calculated one, made by putting other elements into a structure from the Materials Project or the Crystallography Open Database and relaxing it with the learned potential PET-OMat"}, "values": {"has_imaginary_modes": true, "most_imaginary_frequency_cm-1": -13, "most_imaginary_at": "q = (0, 0, 6/5)", "highest_frequency_cm-1": 307, "optical_frequencies_at_gamma_cm-1": [52, 58, 58, 62, 76, 76, 132, 226, 226, 290, 291, 291], "highest_longitudinal_frequency_at_gamma_cm-1": 303, "frequencies_at_zone_boundary_cm-1": {"q = (0, 0, 3/2)": [-12, 6, 6, 52, 52, 68, 105, 105, 121, 156, 257, 257, 284, 284, 291], "q = (0, 1/2, 1)": [9, 25, 34, 43, 50, 60, 65, 109, 132, 139, 235, 260, 278, 288, 297], "q = (1/2, 0, 1/2)": [19, 26, 30, 44, 57, 60, 72, 77, 124, 141, 247, 257, 283, 285, 303]}, "dispersion_cm-1": {"(ζ, 0, 0)": {"ζ = 0": [0, 0, 0, 52, 58, 58, 62, 76, 79, 132, 226, 263, 290, 291, 303], "ζ = 3/8": [10, 29, 38, 44, 55, 60, 72, 84, 106, 136, 237, 265, 280, 287, 306], "ζ = 1/2*": [-15, 32, 38, 43, 56, 60, 73, 96, 118, 138, 245, 261, 279, 286, 304], "ζ = 3/4*": [4, 21, 37, 43, 56, 64, 77, 110, 122, 143, 246, 253, 280, 290, 296], "ζ = 9/8*": [-8, 25, 33, 44, 56, 65, 79, 115, 120, 145, 243, 253, 279, 293, 294], "ζ = 3/2": [9, 25, 34, 43, 50, 60, 65, 109, 132, 139, 235, 260, 278, 288, 297]}, "(ζ, ζ, 0)": {"ζ = 0": [0, 0, 0, 52, 58, 58, 62, 76, 79, 132, 226, 263, 290, 291, 303], "ζ = 1/6*": [9, 17, 40, 45, 56, 61, 67, 81, 97, 136, 236, 264, 283, 288, 307], "ζ = 1/4*": [5, 16, 41, 44, 56, 60, 69, 93, 113, 137, 242, 265, 276, 286, 306], "ζ = 1/3*": [-8, 19, 38, 45, 54, 60, 68, 103, 126, 137, 244, 262, 273, 287, 303], "ζ = 1/2": [9, 25, 34, 43, 50, 60, 65, 109, 132, 139, 235, 260, 278, 288, 297]}, "(0, 0, ζ)": {"ζ = 0": [0, 0, 0, 58, 58, 60, 76, 76, 78, 139, 226, 226, 291, 291, 297], "ζ = 1/4*": [-19, 23, 26, 54, 56, 63, 71, 80, 90, 139, 226, 229, 287, 295, 297], "ζ = 3/8": [13, 22, 35, 50, 55, 65, 73, 81, 96, 138, 217, 240, 285, 297, 298], "ζ = 3/4*": [16, 26, 42, 44, 52, 65, 74, 107, 114, 139, 237, 241, 281, 294, 297], "ζ = 9/8*": [-13, 24, 26, 44, 57, 66, 87, 115, 120, 149, 251, 252, 280, 292, 292], "ζ = 3/2": [-12, 6, 6, 52, 52, 68, 105, 105, 121, 156, 257, 257, 284, 284, 291]}}, "density_of_states": {"bin_width_cm-1": 20, "percent_of_modes": [5, 11, 16, 11, 5, 5, 8, 3, 0, 0, 0, 3, 8, 7, 12, 3], "percent_imaginary": 3.2}, "mean_frequency_cm-1": null, "zero_point_energy_meV_per_atom": null, "vibrational_entropy_J_per_K_mol_atoms": null, "isochoric_heat_capacity_J_per_K_mol_atoms": null}, "ground_state": {"method": "r²SCAN", "program": "our DFT code", "energy_above_hull_meV_per_atom": 27, "magnetic_order": "none"}, "notes_on_the_results": {"notes": ["The force constants are from frozen waves at 4 distinct wavevectors, on a superlattice that is at least 9 Å across. One more wave was calculated, where the interpolation was imaginary. 4 further waves were calculated apart, and the interpolation doesn't use them.", "There are imaginary modes at 3 of the 9 wavevectors that were calculated. The lowest calculated mode is 13i cm⁻¹ at q = (0, 0, 6/5). It has 94% of its kinetic energy on Ag. Ag moves furthest. So the crystal would probably distort at 0 K, unless zero-point motion prevents it. Heat can make such a structure stable, which harmonic phonons can't show.", "The sums over the modes don't count as values, since they need every mode to be real. With every imaginary mode, which is 3.2% of all, taken as a real one of the same size, the sums over the zone give a mean frequency of 135 cm⁻¹, a zero-point energy of 25.1 meV per atom, and at 298 K an entropy of 46.3 and a heat capacity of 23.6 J/(K·mol of atoms). The lowest gap in the spectrum runs from 156 to 226 cm⁻¹.", "The dispersion's lines are in the reciprocal axes of the conventional cell, and run from Γ up to the wave that doubles the primitive cell. A point with * is interpolated, which is least sure for the lowest branches, and can make a real mode imaginary. At ζ = 0 the longitudinal modes have their shift for that direction. On a superlattice under 10 Å across, a low mode with * can be off by half or more, as one was in our test of HfVGe. A mode with * that lies below the lowest calculated one may be the interpolation's own error. Here the interpolation may well make the lowest modes too soft.", "The remaining notes are on the crystal's structure and ground state.", "The crystal's relaxation moved far from the starting structure.", "Another structure of this formula, one from Alexandria in space group P2_1/c, lies 20 meV per atom below the crystal."]}, "run_times": {"this_property": ["Our DFT code, r²SCAN single point, 15 runs (5 atoms): from 29 s (576 k-points) to 44 s (640 k-points) on 4 vCPUs (AMD EPYC), summing to 8.7 min.", "Our DFT code, r²SCAN single point, 106 runs: from 15 s (10 atoms, 288 k-points) to 3.4 min (40 atoms, 98 k-points) on 16 vCPUs (AMD EPYC), summing to 86 min.", "Our DFT code, r²SCAN DFPT permittivity and Born charges with their ground state (5 atoms, 250 k-points, further k-points of its own for the field's response): 22 s on 16 vCPUs (AMD EPYC).", "phonopy, phonon spectrum and thermal properties from given force constants (5 atoms): 2 s on 4 vCPUs (AMD EPYC).", "phonopy, phonon density of states from given force constants (5 atoms): 2 s on 4 vCPUs (AMD EPYC).", "phonopy, phonon dispersion from given force constants (5 atoms): 1 s on 4 vCPUs (AMD EPYC).", "Together these used 24 vCPU-hours."]}}